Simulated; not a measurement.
{"formula": "Cs5Br4Cl", "space_group": "Immm", "property": "spin–orbit splittings at the band edges", "method": {"name": "r²SCAN with spin–orbit coupling", "program": "dft", "known_error": "In our tests on 11 semiconductors with no atom heavier than tellurium, r²SCAN's split-off energies were typically 5% under the measured ones (in Carrier and Wei, arXiv:cond-mat/0403409), while its gaps are usually too narrow, and its spin splittings have had only one test against measurement (Sakano et al., arXiv:1205.3005)."}, "notes": ["The bands, and so the gap, were made self-consistent with spin–orbit coupling, with no atom moved.", "The crystal has an inversion, which with time reversal keeps every level twofold, so no band's spins are split.", "The remaining notes are on the crystal's structure and ground state.", "The gap of a halide in r²SCAN+rVV10 is typically 25 to 35% too narrow, by our tests."], "caution": "Some of these results are doubtful; see the notes after them.", "structure": {"cell": {"a": 5.062, "b": 7.168, "c": 25.322}, "sites": [["Cs", "2a", 0, 0, 0], ["Cs", "4i", 0, 0, 0.2016], ["Cs", "4i", 0, 0, 0.4055], ["Br", "4j", 0.5, 0, 0.1002], ["Br", "4j", 0.5, 0, 0.3033], ["Cl", "2d", 0.5, 0, 0.5]], "relaxed_in": "r²SCAN+rVV10", "starting_structure": "a calculated one from the Alexandria database"}, "values": {"r²SCAN_gap_without_the_coupling_eV": 5.03, "r²SCAN_gap_with_the_coupling_eV": 4.89, "valence_top_at": "Γ", "conduction_bottom_at": "Γ", "valence_spin_splitting_meV": 0, "valence_spin_splitting_coefficient_α_eV_Å": 0, "conduction_spin_splitting_meV": 0, "conduction_spin_splitting_coefficient_α_eV_Å": 0}, "ground_state": {"method": "r²SCAN+rVV10", "program": "dft", "energy_above_hull_meV_per_atom": 44, "magnetic_order": "none"}, "notes_on_the_results": {"notes": ["Without the coupling, the valence edge at Γ has three levels within 33 meV. With it, the second pair of levels there lies 32 meV lower than the first, and the third 89 meV lower. The closest fit to one threefold level has a split-off energy of 69 meV. That doesn't count as a value, since without the coupling another level lies only 26 meV beyond them, and may be among those pairs.", "Without the coupling, the conduction edge isn't a threefold level that lies clear of the other bands, so it gets no split-off energy."]}, "run_times": {"this_property": ["r²SCAN single point, 2 runs (10 atoms): 17 s (25 k-points) and 26 s (96 k-points) on 4 vCPUs (Intel Xeon).", "r²SCAN single point with band energies, 2 runs (10 atoms, 25 k-points): 25 s (bands at 15 k-points) and 30 s (bands at 37 k-points) on 4 vCPUs (Intel Xeon).", "r²SCAN+SOC single point with band energies (10 atoms, 25 k-points, with a search for the band edges over many further k-points): 18 s on 16 vCPUs (Intel Xeon).", "Together these used 11 vCPU-minutes."]}}